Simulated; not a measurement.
{"subject": "Diffusion of one Cu adatom on Rh(111) with a quarter monolayer of S", "series": ["Adatoms on Rh(111) with a quarter monolayer of S, in which the adatom changes", "Cu adatoms on Rh(111), with a quarter monolayer of an adsorbate, in which the adsorbate changes"], "substrate": "The cell has Rh₆₄S₄ and one adatom, in 10.69 × 10.69 Å at 60°, and is 23.6 Å high. It was cut from the fcc crystal (a = 3.780 Å in PBEsol), with close-packed rows along x, and its lowest 32 atoms are held. The added element's arrangement is a chosen model, p(2×2) and begun in the fcc hollows, and wasn't compared with others, such as mixed, clustered or misfitted ones. The clean slab was relaxed in each semilocal method, also from one random shake, which found nothing lower by over 0.02 eV. No other reconstruction was tried, whatever the real face does.", "method": {"PBEsol": "Plane-wave PAW in the DFT code, with a cutoff of 420 eV (the middle of a smooth one), 3 × 3 k-points centred on Γ, Gaussian smearing of 0.15 eV extrapolated to zero, and a dipole correction. Sites and saddles were run without spin, unless a test of each found a lower magnetic state. Each site and saddle is converged to 0.03 eV/Å on DFT's own forces, and each saddle's DFT curvature along its path is negative or nearly zero, unless a doubt says otherwise. Forces had an SCF tolerance of 1e-6 eV an atom, which is looser than the default. Each energy had the default, and the program's search for lower electronic states. In a magnetic slab that search keeps the order of the slab's moments.", "r²SCAN+rVV10": "Converged in the same way at its own lattice constant (+0.2%), with a cutoff of 450 eV. Its points began at PBEsol's, and it had no search of its own for other sites or paths.", "RPBE": "Converged in the same way at its own lattice constant (+1.9%), with a cutoff of 420 eV. Its points began at PBEsol's, and it had no search of its own for other sites or paths.", "search": "The learned potential PET-MAD-S v1.6.0 and then PET-OMAD-S v1.0.0, corrected to this case's 14 PBEsol points, proposed the structures. From 9 unlike places it found 2 sites and traced 3 paths between sites. Exchange with the surface's atoms isn't covered. Every energy here is DFT's, but which sites a saddle joins, and the stability of each point in other directions, rest on that corrected potential.", "left_out": "The energies have no zero-point or thermal part, and no spin–orbit coupling. The cell is neutral, and the surface has no defects but those named."}, "known_errors": ["No measurement on a strained, capped, alloyed or partly covered metal was compared. Against 87 measured barriers on flat faces, mostly of metals, r²SCAN+rVV10's median error is 26% (0.08 eV), more often too high than too low, which misses our mark of 20%. Between cases that share an adatom or a substrate and differ by over 0.1 eV, it has the right order in 169 of 186 pairs, with a mean error of 47% of the mean difference. The measurements have errors too, and those of different laboratories sometimes differ severalfold. On the 67 that all three have, the median errors are 25% in r²SCAN+rVV10, 26% in PBEsol and 19% in RPBE.", "Against 26 measured adsorption energies of metal atoms, nearly all on metals, r²SCAN+rVV10's median error is 26% (0.53 eV; always guessing the measured median gives 15%), and it binds too strongly in 21. That misses our mark of 10%.", "A harder search from other starts, begun on another potential, was made for 24 random cases of this sort. It changed none of 31 barriers by over 0.03 eV, and 2 more had a value in only one of the searches. Rearranged structures are only met by chance, and it met one over 0.1 eV below the usual search's lowest in 1 of those cases. In one its lowest site was 1.6 eV (20%) higher.", "In 15 random cases on flat metals, two more layers with a finer k-mesh and more vacuum changed barriers by a mean of 0.01 eV (2% of their mean size) and at most 0.03 eV, and adsorption energies by a mean of 0.04 eV (1% or less of their mean size) and at most 0.14 eV. In 1 case the larger cell gave no barrier. In one more the two cells' lowest sites were unlike structures, 2.8 eV apart.", "In 11 random cases on flat metals, a wider cell changed barriers by a mean of 0.01 eV (3% of their mean size) and at most 0.07 eV, and adsorption energies by a mean of 0.04 eV (1% of their mean size) and at most 0.11 eV. In one more the two cells' lowest sites were unlike structures, 1.1 eV apart."], "meanings": "An adsorption energy is from the clean slab and the free atom, and is negative where the atom binds. A barrier for hopping is the highest saddle on the lowest route that was found from the adatom's lowest site to a copy of it, less that site's energy. A structure counts as rearranged, and not as a site, if an atom of the slab has left its place, or if the adatom lies over 2 Å below where it would touch the slab from above (by covalent radii). The capping S isn't counted in that height, so a site may lie between the caps or under them. At a site the S may have moved to the next hollow, but not off the slab.", "doubts": ["Some of these results are doubtful; see the notes after them."], "energies_eV": {"barrier for hopping, in the easiest direction": {"PBEsol": 0.261, "r²SCAN+rVV10": 0.28, "RPBE": 0.215}, "adsorption energy": {"PBEsol": -3.373, "r²SCAN+rVV10": -3.445, "RPBE": -2.44}}, "agreement_between_methods": ["The barrier for hopping spans 0.065 eV among these 3 methods, or 26% of their mean size.", "The adsorption energy spans 1.005 eV among these 3 methods, or 33% of their mean size.", "They agree on the sign of each energy that more than one of them gives."], "rates_per_second": {"about": "At 25, 100, 250 and 400 °C, for crossing one copy of that saddle from the site that its barrier counts from, by transition-state theory with no tunnelling or recrossing. Every method takes PBEsol's prefactors, which treat the adatom alone, on a held slab, as a quantum harmonic oscillator. The prefactors haven't been checked against measurements, and an error of 0.1 eV in a barrier changes a rate 49-fold at 25 °C and 5.6-fold at 400 °C.", "hopping, in the easiest direction": {"prefactor": "1.4e12, 1.4e12, 1.4e12, 1.4e12 (from vibrations of 2.7, 2.8 and 5.8 THz at the site, and 5.4 and 5.7 THz across the saddle)", "PBEsol": "5.4e7, 4.2e8, 4.3e9, 1.6e10", "r²SCAN+rVV10": "2.6e7, 2.3e8, 2.8e9, 1.1e10", "RPBE": "3.2e8, 1.8e9, 1.2e10, 3.5e10", "fastest_over_slowest": "13, 7.5, 4.2, 3.1"}}, "routes_in_PBEsol": {"barrier for hopping, in the easiest direction": "Routes of this height span the whole plane. On the corrected potential one of them has 3 moves, of 1.5, 1.5 and 2.7 Å, and advances by (2.7, 4.6) Å."}, "sites_and_saddles_in_PBEsol": {"lowest site": {"place": "an fcc hollow (above no atom of the second layer)", "nearest_neighbours_A": "1 Rh at 2.49, 1 Rh at 2.50, 1 Rh at 2.53, 1 S at 2.56, 1 S at 2.58", "height_over_the_clean_slab's_outermost_atom_A": 0.31, "most_displaced_atom_of_the_slab": "S, by 0.14 Å", "adatom's_Bader_charge_e": 0.37, "adatom's_Hirshfeld_moment_muB": 0.0, "change_in_the_work_function_eV": -0.37, "atoms_around_the_adatom_A": "Cu 0.00 0.00 0.00; Rh 1.33 -0.76 -1.96; Rh 0.00 1.55 -1.96; Rh -1.40 -0.80 -1.96; S 1.20 -2.24 -0.25; S -1.35 2.18 -0.26; Rh 2.63 1.53 -1.92; Rh -0.07 -3.11 -1.92; Rh -2.74 1.51 -1.92"}, "saddle of the hop": {"energy_over_the_lowest_site_eV": 0.261, "place": "0.4 Å from an hcp hollow (above an atom of the second layer)", "nearest_neighbours_A": "1 S at 2.17, 1 Rh at 2.37, 1 Rh at 2.66, 1 Rh at 2.67", "height_over_the_clean_slab's_outermost_atom_A": 0.36, "most_displaced_atom_of_the_slab": "S, by 0.18 Å", "adatom's_Bader_charge_e": 0.35, "adatom's_Hirshfeld_moment_muB": 0.0, "change_in_the_work_function_eV": -0.36, "adatom's_rough_share_of_the_motion_along_the_path": 0.96, "atoms_around_the_adatom_A": "Cu 0.00 0.00 0.00; S 1.85 -1.10 -0.28; Rh -1.01 0.56 -2.07; Rh 1.73 0.54 -1.94; Rh 0.37 -1.80 -1.94; Rh 0.39 2.83 -1.96; Rh -2.28 -1.79 -1.96; S -0.98 3.63 -0.35; S -3.65 -1.01 -0.36; Rh 3.09 -1.81 -2.01; Rh -2.33 2.84 -1.97; Rh -3.65 0.56 -1.97; Rh 0.37 -0.24 -4.16"}, "other site 1": {"energy_over_the_lowest_site_eV": 0.128, "place": "an hcp hollow (above an atom of the second layer)", "nearest_neighbours_A": "3 Rh at 2.48", "height_over_the_clean_slab's_outermost_atom_A": 0.33, "most_displaced_atom_of_the_slab": "S, by 0.05 Å", "adatom's_Bader_charge_e": 0.31, "adatom's_Hirshfeld_moment_muB": 0.0, "change_in_the_work_function_eV": -0.44, "atoms_around_the_adatom_A": "Cu 0.00 0.00 0.00; Rh -1.34 0.78 -1.93; Rh 0.00 -1.55 -1.93; Rh 1.35 0.78 -1.93; S -2.71 1.56 -0.31; S 0.00 -3.13 -0.31; S 2.71 1.57 -0.31; Rh -2.68 -1.55 -1.98; Rh 0.00 3.10 -1.98; Rh 2.69 -1.55 -1.98; Rh 0.00 0.00 -4.12"}}, "clean_surface": {"work_function_eV": {"PBEsol": 5.27, "r²SCAN+rVV10": 5.38, "RPBE": 5.15}, "largest_Hirshfeld_moment_of_an_atom_muB": {"PBEsol": 0.0, "r²SCAN+rVV10": 0.55, "RPBE": 0.0}}, "free_atom": {"moment_muB": {"PBEsol": 1.0, "r²SCAN+rVV10": 1.0, "RPBE": 1.0}}, "notes_on_the_results": {"doubts": ["For the lowest site, the program warned in r²SCAN+rVV10 that a lower magnetic order may exist.", "For the lowest site and saddle of the hop, the program warned in r²SCAN+rVV10 that it couldn't confirm the electronic state as the lowest.", "The clean slab is magnetic in r²SCAN+rVV10 (up to 0.55 μB on an atom), but not in PBEsol and RPBE. That magnetism may be an error of the functional, which its values then carry."]}, "run_times": ["r²SCAN+rVV10 relaxation of a bulk metal in the DFT code (1 atoms): 9 s on 8 vCPUs (AMD EPYC).", "r²SCAN+rVV10 relaxation of a clean slab (68 atoms): 1,399 s on 16 vCPUs (AMD EPYC).", "PBEsol relaxation of a bulk metal in the DFT code (1 atoms): 8 s on 8 vCPUs (AMD EPYC).", "PBEsol relaxation of a clean slab, 2 runs (68 atoms): 77 to 306 s each on 16 vCPUs (AMD EPYC).", "search for sites and paths on the learned potential PET-MAD-S v1.6.0 (69 atoms): 150 s on 8 vCPUs (AMD EPYC).", "PBEsol single points that steer the search in the DFT code, 3 runs (69 atoms): 30 to 146 s each on 16 vCPUs (AMD EPYC, Intel Xeon).", "search for sites and paths on the learned potential PET-OMAD-S v1.0.0, corrected to the DFT points so far, 3 runs (69 atoms): 92 to 122 s each on 8 vCPUs (AMD EPYC, Intel Xeon).", "PBEsol points that settle a minimum, and its search for lower states, in the DFT code, 2 runs (69 atoms): 279 to 292 s each on 16 vCPUs (AMD EPYC).", "PBEsol points that settle a saddle, and its search for lower states, in the DFT code, 2 runs (69 atoms): 279 to 394 s each on 16 vCPUs (AMD EPYC, Intel Xeon).", "PBEsol single point of a clean slab, with the search for lower states, in the DFT code (68 atoms): 312 s on 16 vCPUs (AMD EPYC).", "PBEsol states of a free atom in the DFT code (1 atoms): 11 s on 8 vCPUs (AMD EPYC).", "PBEsol single points for the adatom's vibrations in the DFT code, 2 runs (69 atoms): 146 to 213 s each on 16 vCPUs (AMD EPYC).", "r²SCAN+rVV10 single point of a clean slab, with the search for lower states, in the DFT code (68 atoms): 525 s on 16 vCPUs (AMD EPYC).", "r²SCAN+rVV10 states of a free atom in the DFT code (1 atoms): 31 s on 8 vCPUs (AMD EPYC).", "r²SCAN+rVV10 points that settle a minimum, and its search for lower states, in the DFT code, 2 runs (69 atoms): 1,004 to 1,420 s each on 16 vCPUs (AMD EPYC, Intel Xeon).", "r²SCAN+rVV10 points that settle a saddle, and its search for lower states, in the DFT code, 2 runs (69 atoms): 782 to 1,054 s each on 16 vCPUs (AMD EPYC, Intel Xeon).", "RPBE relaxation of a bulk metal in the DFT code (1 atoms): 8 s on 8 vCPUs (AMD EPYC).", "RPBE relaxation of a clean slab, 2 runs (68 atoms): 191 to 401 s each on 16 vCPUs (AMD EPYC, Intel Xeon).", "RPBE single point of a clean slab, with the search for lower states, in the DFT code (68 atoms): 836 s on 16 vCPUs (Intel Xeon).", "RPBE states of a free atom in the DFT code (1 atoms): 11 s on 8 vCPUs (AMD EPYC).", "RPBE points that settle a minimum, and its search for lower states, in the DFT code, 2 runs (69 atoms): 307 to 664 s each on 16 vCPUs (AMD EPYC, AMD EPYC 9755).", "RPBE points that settle a saddle, and its search for lower states, in the DFT code, 2 runs (69 atoms): 279 to 484 s each on 16 vCPUs (AMD EPYC)."]}